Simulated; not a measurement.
{"property": "core-level binding energies and their shifts (XPS)", "surface": "bare Ru(0001)", "species": "MoF6 (molybdenum hexafluoride), adsorbed whole. Its Mo is bonded to 1 Ru of the surface; 5 of its F are each bonded to 1 Ru of the surface.", "structure_from": "r²SCAN+rVV10 in our DFT code relaxed it, after a search with a learned potential. It's the lowest structure found in which the adsorbate stays whole, but the search also met a lower product of a reaction. In that functional it lies at -2.33 eV from the clean slab and the free adsorbate.", "series": ["Core levels after adsorption of compounds of Mo on bare Ru(0001), changing the ligands", "Core levels after adsorption of the compounds MF6 on bare Ru(0001), changing the central atom M", "Core levels after adsorption of MoF6 on the close-packed faces of bare metals, changing the metal", "Core levels after adsorption of MoF6 on the metals, nitrides and oxides that meet in selective deposition, changing the surface", "Core levels after adsorption of MoF6 on Ru(0001), changing how the surface is ended"], "slab": "The slab was cut from the bulk crystal, with 4 atomic layers. The lowest 2 are held at the bulk's places. Here its cell has 64 Ru, Mo and 6 F in all, on 1.01 nm², which makes 0.99 of the added species per nm².", "definition": "A binding energy is the energy that takes one electron out of that atom's core shell, with the other electrons relaxed and the nuclei held, as in the main line of an X-ray photoelectron spectrum (XPS). It counts from the Fermi level. For a shift from a gas, the clean face's work function is added. A shift is this line less the other, so that a positive one is a higher binding energy. Its initial-state part is the change in the depth of the shell's Kohn–Sham level without a hole, and its final-state part is the rest, which is negative where the hole is better screened. Satellites, multiplets and vibrations are left out.", "method": "Plane-wave PAW DFT in VASP 6.6.1, in r²SCAN, RPBE and PBEsol, all on that one structure, with a cutoff of 450 eV, real-space projectors, Gaussian smearing of 0.15 eV, a shifted 3×3 mesh, and the Coulomb kernel cut off across the vacuum. The PAW files are Ru, Mo_sv and F. Each energy is the difference of two self-consistent total energies, with and without the hole (ΔSCF). The hole is spherical and has no spin, and the rest of the core is frozen. The runs have no spin. The electron goes to the Fermi level. Our own classical correction, for a charge and its mirror image with the calculated dipole, takes out the repulsion of the hole's periodic images. Charges are Bader's, from critic2, and count the hole's own. They're only a rough guide to a shift, since a hole makes its atom's basin swell, and the border between two atoms of one element moves easily. So a species' gain of Bader electrons overstates what the hole draws from the slab, most of all where its atom is bonded to the surface. A bond here is a distance within about 0.4 Å of the sum of two covalent radii.", "scale": "The calculation gives only differences, so each functional is made to match one measured line of each element, which no shift depends on: Mo 3d5/2 at 227.9 eV from the Fermi level in molybdenum (as given by the X-Ray Data Booklet); F 1s at 694.31 eV in HF gas (as given by Beach, 1985); Ru 3d5/2 at 280 eV from the Fermi level in ruthenium (as given by the X-Ray Data Booklet).", "known_errors": "Our lab check was on faces of metals, clean and with atoms or small molecules. r²SCAN missed 19 measured shifts of the substrate's own top atoms by 0.07 eV on average, or 20% of their mean size (RPBE by 0.06 eV and PBEsol by 0.06 eV), and by 0.1 at most, and had the right sign in 15 of the 15 of 0.2 eV or more. It missed 34 binding energies by 0.20 eV on average, or 0.05% (RPBE by 0.26 eV and PBEsol by 0.27 eV), and by 0.7 at most. In a change of those from one species or surface to another it missed by 0.29 eV, or 23% of the changes' mean size. That met our own marks. It had no case like this one, with such a species on this sort of substrate, so these values' errors may be larger. A transition metal's own line in a compound is less sure: r²SCAN missed 6 measured shifts of Ti, Cr, Fe and Co between gases by 0.45 eV on average, or 18% (HSE06 by 0.30 eV). The scale of Mo is set in a metallic crystal, and carries over to other materials less well. On such scales r²SCAN's binding energies of gases were off from measurements by -0.1 to +0.1 eV for Sn, -1.2 to -0.3 eV for Ti, -1.1 to -0.3 eV for Cr, +0.3 to +0.4 eV for Fe and +0.2 to +0.9 eV for Co (at most 0.3%), and no other element was tested. A distance between such a line and another element's has that error too, and shifts between like compounds should be surer. On the molecules by which we chose the PAW files, r²SCAN's shifts differed on average from those of all-electron PySCF, whose whole core relaxes, by 0.17 eV for Mo (3%; 4 molecules; 0.04 eV in the final-state part alone), 0.03 eV for F (3%; 8 molecules; 0.01 eV in the final-state part alone) and 0.34 eV for Ru (5%; 3 molecules; 0.07 eV in the final-state part alone). In tests on Al, Cu or Ru, a line moved by 0.02 eV on average and 0.07 at most with the holes twice as far apart, at the same coverage (6 holes, in PBEsol); by 0.01 eV on average and 0.02 at most with a finer k-mesh (6 holes, in PBEsol); by 0.04 eV on average and 0.14 at most with a cutoff of 600 eV and exact projectors (6 holes, in r²SCAN). At the top of a tall species the holes' distance moved one by 0.11 eV. No thicker slab of a metal was tested. No shift of a surface species from a free molecule was checked against measurements, and such a one also has the error of the face's vacuum level. The lines are for this coverage, and include the field of the species in the other cells. In three PBEsol tests outside metals, a quarter of the coverage moved a line by 0.14 to 0.37 eV, or 14 to 27% of the species' change to the vacuum level. A line also depends on its structure: bonds 0.02 Å shorter moved one molecule's Hf 4f by 0.22 eV.", "substrate": {"about": "Its own lines are of a hole in a supercell of 96 atoms of the bulk crystal, at the slab's calculated lattice. The scales' crystals have lattices of their own, so even a pure metal's line can differ a little from the one that sets its scale.", "binding_energy_eV": {"Ru 3d5/2": {"r²SCAN": 279.99, "RPBE": 280.0, "PBEsol": 279.99}}, "clean_face's_work_function_eV": {"r²SCAN": 5.05, "RPBE": 4.87, "PBEsol": 5.17}, "work_function_with_the_species_in_r²SCAN_eV": 6.11}, "lines": [{"line": "Mo 3d5/2", "atom": "Mo1", "which_is": "Mo in MoF6, bonded to 6 F, and to Ru of the surface", "atoms_like_it_with_itself": 1, "bond_lengths_ang": {"F": [1.88, 1.98, 1.98, 2.03, 2.09, 2.1], "surface Ru": [2.47]}, "height_over_the_clean_face's_outermost_heavy_atom_ang": 2.1, "binding_energy_eV": {"r²SCAN": 230.41, "RPBE": 230.26, "PBEsol": 230.27}, "shifts": [{"from": "free MoF6's Mo bonded to 6 F", "eV": {"r²SCAN": -8.22, "RPBE": -7.79, "PBEsol": -7.47}, "initial-state_part_in_r²SCAN_eV": -3.79, "final-state_part_in_r²SCAN_eV": -4.43}], "in_r²SCAN": {"bader_charge_without_and_with_the_hole_e": [2.28, 1.88], "species'_gain_of_bader_electrons_with_the_hole": 1.2, "correction_for_the_hole's_images_already_included_eV": 0.0}}, {"line": "F 1s", "atom": "F2", "which_is": "F in MoF6, bonded to Mo, and to Ru of the surface", "atoms_like_it_with_itself": 2, "bond_lengths_ang": {"Mo": [2.1], "surface Ru": [2.19]}, "height_over_the_clean_face's_outermost_heavy_atom_ang": 2.1, "binding_energy_eV": {"r²SCAN": 683.23, "RPBE": 683.24, "PBEsol": 683.38}, "shifts": [{"from": "free MoF6's F bonded to Mo", "eV": {"r²SCAN": -4.86, "RPBE": -4.77, "PBEsol": -4.54}, "initial-state_part_in_r²SCAN_eV": -2.07, "final-state_part_in_r²SCAN_eV": -2.79}], "in_r²SCAN": {"bader_charge_without_and_with_the_hole_e": [-0.65, -0.03], "species'_gain_of_bader_electrons_with_the_hole": 0.59, "correction_for_the_hole's_images_already_included_eV": -0.01}}, {"line": "F 1s", "atom": "F3", "which_is": "F in MoF6, bonded to Mo, and to Ru of the surface", "atoms_like_it_with_itself": 3, "bond_lengths_ang": {"Mo": [1.98], "surface Ru": [2.15]}, "height_over_the_clean_face's_outermost_heavy_atom_ang": 2.2, "binding_energy_eV": {"r²SCAN": 683.95, "RPBE": 683.94, "PBEsol": 684.07}, "shifts": [{"from": "free MoF6's F bonded to Mo", "eV": {"r²SCAN": -4.14, "RPBE": -4.07, "PBEsol": -3.85}, "initial-state_part_in_r²SCAN_eV": -1.26, "final-state_part_in_r²SCAN_eV": -2.88}], "in_r²SCAN": {"bader_charge_without_and_with_the_hole_e": [-0.61, -0.02], "species'_gain_of_bader_electrons_with_the_hole": 0.63, "correction_for_the_hole's_images_already_included_eV": -0.01}}, {"line": "F 1s", "atom": "F4", "which_is": "F in MoF6, bonded to Mo", "atoms_like_it_with_itself": 1, "bond_lengths_ang": {"Mo": [1.88]}, "height_over_the_clean_face's_outermost_heavy_atom_ang": 3.9, "binding_energy_eV": {"r²SCAN": 682.78, "RPBE": 682.9, "PBEsol": 682.98}, "shifts": [{"from": "free MoF6's F bonded to Mo", "eV": {"r²SCAN": -5.31, "RPBE": -5.11, "PBEsol": -4.94}, "initial-state_part_in_r²SCAN_eV": -2.65, "final-state_part_in_r²SCAN_eV": -2.66}], "in_r²SCAN": {"bader_charge_without_and_with_the_hole_e": [-0.57, 0.03], "species'_gain_of_bader_electrons_with_the_hole": 0.87, "correction_for_the_hole's_images_already_included_eV": -0.11}}, {"line": "Ru 3d5/2", "atom": "Ru5", "which_is": "surface Ru bonded to 9 Ru, and to F and Mo of the species", "atoms_like_it_with_itself": 1, "bond_lengths_ang": {"Ru": "2.54 to 2.92", "species F": [2.12], "species Mo": [2.47]}, "height_over_the_clean_face's_outermost_heavy_atom_ang": 0.0, "binding_energy_eV": {"r²SCAN": 279.96, "RPBE": 279.95, "PBEsol": 279.96}, "shifts": [{"from": "the substrate's own line", "eV": {"r²SCAN": -0.04, "RPBE": -0.04, "PBEsol": -0.04}, "initial-state_part_in_r²SCAN_eV": -0.07, "final-state_part_in_r²SCAN_eV": 0.03}], "in_r²SCAN": {"bader_charge_without_and_with_the_hole_e": [0.11, -0.19], "correction_for_the_hole's_images_already_included_eV": 0.0}}, {"line": "Ru 3d5/2", "atom": "Ru6", "which_is": "surface Ru bonded to 9 Ru, and to F of the species", "atoms_like_it_with_itself": 4, "bond_lengths_ang": {"Ru": "2.58 to 2.73", "species F": [2.19]}, "height_over_the_clean_face's_outermost_heavy_atom_ang": 0.0, "binding_energy_eV": {"r²SCAN": 279.77, "RPBE": 279.78, "PBEsol": 279.81}, "shifts": [{"from": "the substrate's own line", "eV": {"r²SCAN": -0.22, "RPBE": -0.22, "PBEsol": -0.18}, "initial-state_part_in_r²SCAN_eV": -0.14, "final-state_part_in_r²SCAN_eV": -0.08}], "in_r²SCAN": {"bader_charge_without_and_with_the_hole_e": [0.18, -0.11], "range_of_the_like_atoms'_initial-state_shifts_from_this_one_eV": [-0.01, 0.07], "correction_for_the_hole's_images_already_included_eV": 0.0}}], "agreement_of_the_functionals": {"shifts_whose_sign_they_agree_on": 5, "shifts_whose_sign_they_disagree_on": 0, "other_shifts_within_0.1_eV_of_zero_in_one_or_more": 1, "their_mean_span": "0.30 eV, or 8% of the shifts' mean size"}, "clean_face's_top_atoms'_binding_energies_in_r²SCAN_eV": ["Ru bonded to 9 Ru, 0.0 Å deep: 279.65", "Ru bonded to 12 Ru, 2.0 Å deep: 280.16"], "structure": {"about": "In Å, with z along the outward normal. The atoms with lines are numbered, and the rest of the species and the slab's nearest atoms follow.", "cell_ang": [[10.788, 0.0, 0.0], [-5.394, 9.343, 0.0], [0.0, 0.0, 21.0]], "atoms": ["Mo1 0.00 0.00 0.00", "F2 1.97 0.72 0.01", "F3 1.22 -1.55 0.10", "F4 0.02 0.25 1.86", "Ru5 0.00 1.33 -2.09", "Ru6 2.70 1.14 -2.01", "F -1.97 0.71 0.01", "F -1.21 -1.56 0.10", "F 0.00 2.03 -0.09", "Ru 1.38 -1.23 -2.01", "Ru -1.39 -1.24 -2.01", "Ru -2.70 1.13 -2.01", "Ru -1.37 1.93 -4.14", "Ru 1.38 1.93 -4.14", "Ru 2.69 -0.40 -4.09", "Ru -1.38 3.52 -2.09", "Ru 1.38 3.53 -2.09", "Ru 4.05 1.92 -4.10", "Ru 0.00 -0.40 -4.11", "Ru 5.39 1.14 -2.07", "Ru 4.07 -1.20 -2.07", "Ru 4.05 3.49 -2.07", "Ru 5.39 5.75 -2.08", "Ru 2.69 -3.52 -2.08", "Ru -2.70 -3.53 -2.08", "Ru 6.71 -1.20 -2.07", "Ru 0.00 4.27 -4.13"]}, "run_times": ["the ground state of a slab in VASP, in PBEsol and then RPBE and then r²SCAN (71 atoms): 1,303 s on 16 vCPUs (AMD EPYC).", "a core hole of a slab in VASP, in PBEsol and then RPBE and then r²SCAN, 6 runs (71 atoms): 1,533 to 1,855 s each on 16 vCPUs (AMD EPYC)."]}